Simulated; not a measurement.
{"formula": "BaMg3Rh2", "space_group": "Cmcm", "property": "Bader charges", "method": {"name": "r²SCAN, with Bader's analysis of the density", "program": "our DFT code", "known_error": "In our tests on over 100 crystals, our DFT code's and VASP's mean charges of an element differed by 0.01 e in the median, and by about 0.3 e at most, in perchlorates, where our DFT code's match a calculation with all the electrons."}, "notes": ["Sites are numbered by element in the order of the structure's list, and are given only where an element's atoms differ by 0.05 e or more.", "A Bader charge is not an oxidation state: in a salt it's usually smaller, and in an alloy it also counts how the atoms share the space.", "Our own script averages the atoms' charges, and gives any maximum of the density on a bond between two like atoms of a non-metal or metalloid to those atoms.", "Electrons between the atoms, as in an electride, count as an atom's unless the density has a maximum there."], "values": {"mean_charges_e": {"Ba": 1.05, "Mg": 1.34, "Rh": -2.53}, "charges_of_unlike_sites_e": {"Mg1": 1.39, "Mg2": 1.31}, "mean_basin_volumes_Å3": {"Ba": 28.6, "Mg": 9.1, "Rh": 37.8}}, "structure": {"cell": {"a": 10.185, "b": 8.697, "c": 5.933}, "sites": [["Ba", "4c", 0, 0.1305, 0.25], ["Mg", "4c", 0, 0.5191, 0.25], ["Mg", "8g", 0.2012, 0.7641, 0.25], ["Rh", "8e", 0.2819, 0, 0]], "relaxed_in": "r²SCAN", "starting_structure": "a calculated one from the Alexandria database"}, "ground_state": {"method": "r²SCAN", "program": "our DFT code", "energy_above_hull_meV_per_atom": 76, "magnetic_order": "none"}, "run_times": {"this_property": ["Our DFT code, r²SCAN single point with Bader charges (12 atoms, 336 k-points): 14 s on 16 vCPUs (AMD EPYC)."]}}